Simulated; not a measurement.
{"material": "amorphous SiO₂/largely crystalline HfO₂ with an oxide layer of 75% Lu and 25% Rb", "family": "dipole layers between amorphous silica and largely crystalline hafnia", "design": {"dopant": "Rb", "codopant": "Lu", "share": 75}, "added_cations_1e14_per_cm2": {"Lu": 5.44, "Rb": 1.81}, "method": "Learned potentials made this structure. NEP89 quenched the two films, and PET-MAD relaxed them, and then, with every mass set to 25 u, melted the middle of the stack at 5000 K, held it at 3200 K for 4.5 ps, cooled it to 1400 K in 9 ps and then to 100 K, and relaxed it. r²SCAN at 500 eV (PAW, Γ point, dipole correction) then relaxed it for up to 12 steps, towards 0.12 eV/Å. Atoms tagged 0 stayed where the potentials put them, and those tagged 2 moved as one body. The undoped stacks' and crystalline oxides' values were calculated beforehand in the DFT code, with the same PAW files. A threshold shift is the vacuum step of a blank, which is the same stack with a layer of HfO₂, less this stack's.", "check_against_measurements": "This method missed its check: for six elements, differences between mean shifts were 0.32 V off, where 0.25 was allowed and predicting no change gives 0.44. That supports a large change's direction, and not its size. The other quantities are unchecked. No measured shift was compared for Lu. No measured shift was compared for Rb.", "limits": "There is no silicon channel, gate metal or fixed charge, and the layer was put at the interface by hand. The potentials have no explicit long-range electrostatics. PET-MAD's energies favour large dipoles more than r²SCAN's do, so it probably exaggerates differences between layers. The slab's free faces can set its gap. The melt's height is fixed by an assumed volume for each oxide, which the added thickness mostly repeats.", "note": "This is one small glass. Its step scatters from glass to glass by 0.6 to 1.2 V, depending on the layer, so only the mean of many is a prediction. A state's shares are as the DFT code divides it among the atoms, and another division would give other shares.", "zero_of_the_shifts": "The blank only adds HfO₂ to HfO₂, which should shift nothing, yet its vacuum step lies 0.26 ± 0.05 V from that of the stack with no layer, for an unknown cause. So the zero of these shifts is unsure by about that much, and those from the blank were mostly more negative than the measured ones.", "threshold_shift_of_all_cells_V": {"mean": -0.663, "standard_error": 0.092, "cells": 127, "mean_from_the_stack_with_no_layer": -0.401}, "r2SCAN": {"vacuum_step_hafnia_less_silica_eV": -1.811, "slab_gap_eV": 3.692, "highest_filled_state_shares": {"O": 0.89, "Si": 0.01, "Hf": 0.02, "Rb": 0.01, "Lu": 0.07}, "lowest_empty_state_shares": {"O": 0.38, "Si": 0.01, "Hf": 0.62, "Rb": 0.0, "Lu": 0.0}, "threshold_shift_V": -0.188, "largest_force_left_eV_per_angstrom": 0.111, "dopants": {"Lu": {"effective_coordination_number": 5.38, "oxygen_bond_angstrom": 2.209, "share_of_its_oxygens_on_Si": 0.58, "share_of_its_oxygens_on_Hf": 0.54}, "Rb": {"effective_coordination_number": 5.35, "oxygen_bond_angstrom": 2.966, "share_of_its_oxygens_on_Si": 0.92, "share_of_its_oxygens_on_Hf": 0.23}}, "Si_O_Si_bridges": 38, "oxygens_on_one_Si": 20, "O_O_bonds": 0}, "HSE06_on_that_structure": {"vacuum_step_hafnia_less_silica_eV": -1.957, "slab_gap_eV": 4.738}, "structure_from_the_learned_potentials": {"cell_angstrom": [10.5, 10.5, 29.0], "elements": "O O O O Si O O Si O O O Si O O Si O O Si O O O O O O O O O O Si O Si O Si O O Si O Si O O O O Si O Si O O Si O O Si Si Si O O Si O O O O O Si Si O Si Si O Si Si Si O O O O O O O O O O O Hf Hf O Hf Hf O O O O O O O O O O O O O Hf O Hf O Hf O O O Hf O O O O Hf O O O O O Hf O Hf O Hf Hf Hf Hf Hf Hf Hf Hf O O O Hf Hf O O Hf O O O Hf O Hf O O O O O O Rb O Lu Rb Lu O Lu Lu Lu Lu O O", "tags": "101111010100111100110011010010011000100010010101010101110000000101001001112111112221212111222121222222121211122211112212112111112122122222221112111111111111111111", "positions_angstrom": [[1.062, 1.807, 9.927], [8.316, 8.392, 5.382], [4.033, 3.612, 11.644], [2.522, 8.746, 18.751], [0.802, 3.346, 10.405], [4.874, 3.649, 20.094], [6.318, 6.711, 5.203], [3.377, 10.102, 18.795], [1.421, 1.264, 5.457], [4.133, 2.137, 9.492], [6.534, 1.057, 5.882], [5.37, 5.598, 5.895], [3.431, 7.403, 9.205], [4.421, 4.891, 9.298], [6.738, 0.757, 11.939], [0.738, 3.38, 11.987], [9.181, 1.003, 5.523], [1.27, 0.757, 8.754], [6.621, 9.792, 12.682], [3.362, 2.092, 14.528], [0.269, 9.429, 5.658], [5.67, 9.144, 5.69], [7.916, 7.339, 12.129], [2.232, 8.526, 11.382], [2.613, 5.385, 7.498], [10.135, 8.206, 11.35], [7.86, 4.992, 8.059], [8.038, 2.604, 7.24], [3.723, 3.658, 10.09], [3.978, 0.631, 5.658], [2.709, 4.539, 6.114], [9.075, 6.205, 9.952], [3.643, 8.364, 10.538], [3.137, 3.019, 6.411], [5.168, 0.045, 7.955], [8.206, 8.943, 8.282], [1.019, 9.864, 9.585], [0.126, 0.5, 6.04], [1.202, 4.577, 5.521], [2.591, 0.856, 7.827], [2.135, 4.044, 9.823], [9.595, 8.329, 7.703], [6.825, 8.054, 5.964], [4.733, 7.833, 11.558], [2.78, 1.459, 6.326], [6.092, 0.755, 10.436], [8.992, 4.563, 5.72], [8.75, 7.523, 10.781], [10.44, 6.802, 5.729], [4.452, 10.126, 17.587], [10.389, 5.257, 6.202], [0.837, 9.315, 11.116], [3.793, 6.082, 8.338], [8.362, 0.886, 11.833], [9.814, 3.747, 9.819], [8.412, 0.465, 18.957], [3.939, 5.173, 5.226], [8.042, 10.459, 7.716], [7.034, 8.044, 7.593], [0.086, 0.824, 7.653], [4.993, 6.322, 7.295], [9.786, 8.22, 6.088], [7.77, 4.099, 6.709], [8.118, 8.726, 9.865], [9.235, 4.966, 8.928], [4.82, 0.636, 9.438], [6.305, 4.276, 6.051], [5.329, 0.082, 6.332], [2.292, 3.099, 15.256], [7.97, 1.132, 6.604], [10.423, 5.112, 7.836], [3.897, 9.935, 10.056], [1.999, 3.441, 19.84], [4.515, 10.38, 20.073], [5.765, 7.028, 23.743], [7.057, 10.349, 19.684], [8.571, 10.449, 17.452], [9.678, 0.343, 19.978], [4.862, 2.3, 18.089], [9.036, 0.667, 14.467], [8.527, 1.777, 21.981], [1.807, 8.774, 23.369], [4.394, 0.025, 22.27], [5.746, 3.066, 15.395], [9.641, 3.527, 22.27], [6.074, 8.534, 19.696], [5.805, 5.271, 21.787], [9.968, 5.158, 17.999], [9.958, 6.794, 20.084], [7.251, 7.003, 20.122], [8.206, 7.023, 23.795], [2.955, 0.024, 23.794], [3.278, 5.275, 21.982], [10.388, 2.119, 18.009], [0.514, 7.026, 23.741], [2.196, 5.557, 18.475], [5.765, 3.524, 23.745], [0.557, 8.773, 21.784], [2.955, 3.524, 23.797], [1.806, 5.274, 23.369], [8.206, 0.024, 23.793], [7.059, 8.773, 23.37], [0.416, 10.385, 12.262], [1.807, 1.772, 23.369], [6.368, 0.424, 15.603], [0.555, 5.275, 21.783], [7.466, 5.004, 18.516], [8.732, 6.797, 18.531], [9.884, 3.523, 20.111], [3.278, 1.776, 21.981], [8.529, 8.774, 21.98], [8.526, 5.275, 21.979], [8.84, 3.495, 18.088], [5.411, 7.945, 15.506], [8.015, 8.403, 14.7], [8.47, 3.281, 13.562], [8.206, 3.526, 23.797], [5.805, 1.766, 21.787], [4.263, 6.243, 15.804], [0.555, 1.766, 21.785], [7.39, 2.162, 14.74], [7.681, 2.018, 19.036], [7.058, 1.773, 23.371], [6.942, 9.109, 16.135], [3.361, 3.903, 18.383], [0.694, 5.159, 19.669], [1.432, 8.271, 17.136], [0.804, 1.796, 19.719], [4.392, 3.526, 22.273], [5.763, 1.641, 19.654], [2.955, 7.024, 23.795], [5.806, 8.772, 21.787], [2.602, 2.855, 16.861], [9.644, 0.025, 22.268], [7.058, 5.274, 23.371], [3.278, 8.774, 21.98], [0.515, 3.526, 23.739], [4.393, 7.026, 22.27], [5.765, 0.026, 23.743], [0.514, 0.025, 23.741], [2.351, 0.819, 19.026], [5.848, 5.469, 19.619], [2.592, 7.221, 15.924], [9.643, 7.025, 22.268], [7.058, 8.083, 17.921], [6.095, 1.875, 12.945], [5.176, 5.8, 14.05], [0.785, 2.621, 14.901], [1.18, 9.968, 16.302], [4.683, 7.086, 20.045], [9.953, 5.448, 14.229], [2.971, 4.566, 14.945], [8.799, 9.529, 13.033], [3.042, 0.897, 12.26], [9.949, 2.005, 12.892], [10.028, 7.752, 17.383], [4.708, 3.73, 13.601], [6.041, 7.674, 13.169], [10.262, 0.996, 16.183], [4.574, 1.381, 16.202], [4.762, 5.335, 17.725], [8.522, 2.799, 16.316]]}, "structure_after_r2SCAN": {"cell_angstrom": [10.5, 10.5, 29.0], "elements": "O O O O Si O O Si O O O Si O O Si O O Si O O O O O O O O O O Si O Si O Si O O Si O Si O O O O Si O Si O O Si O O Si Si Si O O Si O O O O O Si Si O Si Si O Si Si Si O O O O O O O O O O O Hf Hf O Hf Hf O O O O O O O O O O O O O Hf O Hf O Hf O O O Hf O O O O Hf O O O O O Hf O Hf O Hf Hf Hf Hf Hf Hf Hf Hf O O O Hf Hf O O Hf O O O Hf O Hf O O O O O O Rb O Lu Rb Lu O Lu Lu Lu Lu O O", "tags": "101111010100111100110011010010011000100010010101010101110000000101001001112111112221212111222121222222121211122211112212112111112122122222221112111111111111111111", "positions_angstrom": [[1.042, 1.791, 9.945], [8.316, 8.392, 5.382], [4.005, 3.586, 11.61], [2.716, 8.776, 18.661], [0.825, 3.357, 10.356], [5.044, 3.685, 20.02], [6.318, 6.711, 5.203], [3.559, 10.138, 18.706], [1.421, 1.264, 5.457], [4.153, 2.136, 9.455], [6.534, 1.057, 5.882], [5.37, 5.598, 5.895], [3.442, 7.41, 9.198], [4.434, 4.896, 9.296], [6.81, 0.789, 11.885], [0.803, 3.462, 11.938], [9.181, 1.003, 5.523], [1.27, 0.757, 8.754], [6.682, 9.834, 12.646], [3.498, 2.125, 14.472], [0.269, 9.429, 5.658], [5.67, 9.144, 5.69], [7.982, 7.357, 12.122], [2.279, 8.5, 11.375], [2.613, 5.385, 7.498], [10.191, 8.197, 11.298], [7.86, 4.992, 8.059], [8.038, 2.604, 7.24], [3.73, 3.642, 10.051], [3.978, 0.631, 5.658], [2.709, 4.539, 6.114], [9.096, 6.204, 9.949], [3.687, 8.368, 10.519], [3.137, 3.019, 6.411], [5.168, 0.045, 7.955], [8.206, 8.943, 8.282], [1.06, 9.849, 9.564], [0.126, 0.5, 6.04], [1.202, 4.577, 5.521], [2.591, 0.856, 7.827], [2.15, 4.011, 9.728], [9.595, 8.329, 7.703], [6.825, 8.054, 5.964], [4.796, 7.849, 11.523], [2.78, 1.459, 6.326], [6.126, 0.774, 10.404], [8.992, 4.563, 5.72], [8.787, 7.532, 10.761], [10.44, 6.802, 5.729], [4.655, 10.159, 17.515], [10.389, 5.257, 6.202], [0.898, 9.3, 11.089], [3.793, 6.082, 8.338], [8.432, 0.905, 11.757], [9.82, 3.739, 9.804], [8.572, 0.495, 18.894], [3.939, 5.173, 5.226], [8.042, 10.459, 7.716], [7.034, 8.044, 7.593], [0.086, 0.824, 7.653], [4.993, 6.322, 7.295], [9.786, 8.22, 6.088], [7.77, 4.099, 6.709], [8.135, 8.734, 9.867], [9.235, 4.966, 8.928], [4.841, 0.643, 9.429], [6.305, 4.276, 6.051], [5.329, 0.082, 6.332], [2.42, 3.121, 15.203], [7.97, 1.132, 6.604], [10.423, 5.112, 7.836], [3.922, 9.941, 10.054], [2.171, 3.48, 19.754], [4.685, 10.421, 19.988], [5.955, 7.061, 23.655], [7.226, 10.374, 19.62], [8.719, 10.487, 17.385], [9.854, 0.379, 19.894], [5.043, 2.338, 18.019], [9.153, 0.705, 14.392], [8.717, 1.809, 21.893], [1.997, 8.806, 23.282], [4.584, 0.058, 22.182], [5.886, 3.134, 15.326], [9.831, 3.56, 22.182], [6.232, 8.562, 19.602], [5.996, 5.304, 21.699], [10.144, 5.196, 17.919], [10.127, 6.826, 20.01], [7.419, 7.044, 20.039], [8.397, 7.056, 23.708], [3.145, 0.057, 23.706], [3.468, 5.308, 21.894], [10.568, 2.162, 17.922], [0.704, 7.059, 23.654], [2.367, 5.598, 18.383], [5.955, 3.557, 23.657], [0.747, 8.806, 21.696], [3.145, 3.557, 23.709], [1.997, 5.307, 23.281], [8.396, 0.057, 23.706], [7.249, 8.806, 23.283], [0.485, 10.368, 12.235], [1.997, 1.805, 23.282], [6.511, 0.472, 15.518], [0.745, 5.308, 21.695], [7.642, 5.029, 18.447], [8.906, 6.83, 18.452], [10.065, 3.556, 20.029], [3.468, 1.808, 21.893], [8.719, 8.806, 21.892], [8.717, 5.308, 21.892], [9.013, 3.533, 18.007], [5.536, 7.966, 15.449], [8.132, 8.456, 14.662], [8.614, 3.328, 13.498], [8.396, 3.559, 23.709], [5.995, 1.799, 21.7], [4.381, 6.273, 15.727], [0.745, 1.798, 21.698], [7.53, 2.22, 14.676], [7.864, 2.051, 18.977], [7.248, 1.805, 23.284], [7.059, 9.157, 16.077], [3.533, 3.941, 18.308], [0.867, 5.202, 19.575], [1.59, 8.317, 17.06], [0.981, 1.838, 19.625], [4.582, 3.558, 22.186], [5.941, 1.677, 19.573], [3.145, 7.057, 23.707], [5.996, 8.805, 21.699], [2.757, 2.89, 16.803], [9.834, 0.058, 22.18], [7.248, 5.307, 23.284], [3.468, 8.807, 21.892], [0.705, 3.559, 23.651], [4.583, 7.059, 22.183], [5.955, 0.058, 23.655], [0.704, 0.058, 23.654], [2.529, 0.852, 18.944], [6.021, 5.503, 19.522], [2.729, 7.28, 15.825], [9.834, 7.058, 22.18], [7.21, 8.11, 17.842], [6.202, 1.934, 12.878], [5.254, 5.832, 13.962], [0.922, 2.621, 14.837], [1.357, 10.024, 16.244], [4.853, 7.113, 19.963], [10.403, 5.484, 13.834], [3.057, 4.599, 14.876], [8.875, 9.555, 12.976], [3.147, 0.812, 12.304], [10.045, 2.018, 12.796], [10.193, 7.811, 17.334], [4.813, 3.751, 13.515], [6.114, 7.704, 13.139], [10.388, 1.02, 16.105], [4.735, 1.439, 16.129], [4.924, 5.374, 17.648], [8.655, 2.794, 16.269]]}, "run_times": ["melt and quench of 2 cells with the learned potential PET-MAD, 64 runs (162 atoms): 2,003 to 5,338 s each on 4 vCPUs (AMD EPYC, Intel Xeon).", "r²SCAN relaxation, 128 runs (162 atoms): 145 to 901 s each on 16 vCPUs (AMD EPYC, Intel Xeon).", "HSE06 single point, 4 runs (162 atoms): 586 to 920 s each on 16 vCPUs (AMD EPYC, Intel Xeon)."]}